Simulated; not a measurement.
{"material": "amorphous La₀.₉Y₀.₁O₁.₅ on 4H-SiC", "family": "amorphous insulators on GaN and silicon carbide", "design": {"channel": "4H-SiC", "host": "La", "guest": "Y", "share": 0.1, "nitrogen": 0}, "what": "one periodic stack of partly crystallised La₀.₉Y₀.₁O₁.₅ and 4H-SiC(0001), with two interfaces", "formula": "La31Y3C120H24O63Si120", "method": "Quenched from the melt with the learned potential PET-MAD, and partly relaxed in r²SCAN with the channel's inner planes held. The barriers use this stack's line-up, HSE06 edges for the channel, and dielectric-dependent PBE0 edges for the vibrating glass. The channel is two mirrored halves, whose backs are capped with hydrogen and face each other across a gap.", "check_against_measurements": {"summary": "Barriers for holes were compared with 18 photoemission values from three groups, mostly of simple oxides on GaN. A change of insulator within one group's values was 0.63 eV off, against 1.03 eV for predicting no change, but among the metal oxides alone it was hardly better than predicting no change. Barriers for electrons failed the same check (1.6 eV off, no better than no change), and oxynitrides, the interface's own dipole and the other properties are unchecked.", "properties": {"barrier for holes": {"bar": "missed, with an error in a change of 0.63 eV, where 0.5 was allowed and predicting no change gives 1.03", "least_change_taken_as_resolved": "0.65 eV"}}, "failed": {"barrier for electrons": "an error in a change of 1.63 eV, against a bar of 0.50 and 1.60 for predicting no change"}}, "known_limit": "Against 12 measured cases on GaN and SiC, ten of this method's conduction edges were within about 0.8 eV, as often high as low. MgO's was about 3 eV too low, and that of an oxide of Al and Ti 1.5 eV too high. So a change in the barrier for electrons between insulators was no better than predicting none.", "caveats": ["By our own rule, a cell is partly crystallised if its cations' strongest Bragg peak is over half a perfect crystal's. Glassy ones have 0.15 to 0.4 of it, and some lie between.", "The hybrid's gaps of these glasses can miss those of real films by about 2 eV either way. Silica's is 9.9 eV against a measured 8.9 (Afanas'ev and Stesmans, 2000), and MgO's barriers on GaN are 2.3 eV for holes and 0.1 for electrons, against a measured 1.2 and 2.8 (Supardan and colleagues, 2019)."], "caution": "Some of these results are doubtful; see the notes after them.", "quench_ps": 13.8, "partly_crystallised": true, "strongest_bragg_peak_of_the_cations": 0.643, "barriers_ev": {"electrons": 0.263, "holes": 1.724}, "r2scan_gap_at_one_k_point_ev": 1.598, "largest_force_left_ev_angstrom": 0.218, "structure_from_learned_potential": {"lattice_angstrom": [[9.228, 5.328, 0.0], [-9.228, 5.328, 0.0], [0.0, 0.0, 46.105]], "sites_fractional": [["Si", 0.0015, 0.4975, 0.5954], ["Si", 0.1661, 0.8335, 0.5948], ["Si", 0.9994, 0.0018, 0.5972], ["Si", 0.1713, 0.3364, 0.5937], ["Si", 0.3325, 0.6659, 0.5881], ["Si", 0.3333, 0.1696, 0.5954], ["Si", 0.5019, 0.5049, 0.5944], ["Si", 0.6611, 0.8331, 0.5939], ["Si", 0.4959, 0.0002, 0.5942], ["Si", 0.6651, 0.3336, 0.5968], ["Si", 0.8319, 0.6686, 0.5967], ["Si", 0.8311, 0.1665, 0.595], ["C", 0.1638, 0.666, 0.5801], ["C", 0.3312, 0.0011, 0.5808], ["C", 0.1655, 0.1661, 0.5812], ["C", 0.3354, 0.5013, 0.579], ["C", 0.498, 0.836, 0.5791], ["C", 0.5007, 0.3356, 0.5814], ["C", 0.6681, 0.6696, 0.5806], ["C", 0.8322, 0.9999, 0.5817], ["C", 0.6644, 0.1671, 0.5814], ["C", 0.8336, 0.5005, 0.5825], ["C", 0.9993, 0.8347, 0.5821], ["C", 1.0, 0.3322, 0.5808], ["Si", 0.1657, 0.6664, 0.5392], ["Si", 0.3328, 0.0006, 0.54], ["Si", 0.166, 0.1658, 0.5403], ["Si", 0.3338, 0.4999, 0.5387], ["Si", 0.4999, 0.8341, 0.5387], ["Si", 0.5004, 0.3336, 0.5404], ["Si", 0.6676, 0.6671, 0.54], ["Si", 0.8338, 0.0001, 0.5404], ["Si", 0.6662, 0.1672, 0.5403], ["Si", 0.833, 0.5, 0.5409], ["Si", 0.9996, 0.8338, 0.5407], ["Si", 0.9995, 0.3328, 0.5401], ["C", 0.1667, 0.5, 0.5262], ["C", 0.3333, 0.8333, 0.5262], ["C", 0.1667, 1.0, 0.5262], ["C", 0.3333, 0.3333, 0.5262], ["C", 0.5, 0.6667, 0.5262], ["C", 0.5, 0.1667, 0.5262], ["C", 0.6667, 0.5, 0.5262], ["C", 0.8333, 0.8333, 0.5262], ["C", 0.6667, 1.0, 0.5262], ["C", 0.8333, 0.3333, 0.5262], ["C", 0.0, 0.6667, 0.5262], ["C", 0.0, 0.1667, 0.5262], ["Si", 0.1667, 0.5, 0.4852], ["Si", 0.3333, 0.8333, 0.4852], ["Si", 0.1667, 1.0, 0.4852], ["Si", 0.3333, 0.3333, 0.4852], ["Si", 0.5, 0.6667, 0.4852], ["Si", 0.5, 0.1667, 0.4852], ["Si", 0.6667, 0.5, 0.4852], ["Si", 0.8333, 0.8333, 0.4852], ["Si", 0.6667, 1.0, 0.4852], ["Si", 0.8333, 0.3333, 0.4852], ["Si", 0.0, 0.6667, 0.4852], ["Si", 0.0, 0.1667, 0.4852], ["C", 0.1667, 0.6667, 0.4715], ["C", 0.3333, 0.0, 0.4715], ["C", 0.1667, 0.1667, 0.4715], ["C", 0.3333, 0.5, 0.4715], ["C", 0.5, 0.8333, 0.4715], ["C", 0.5, 0.3333, 0.4715], ["C", 0.6667, 0.6667, 0.4715], ["C", 0.8333, 0.0, 0.4715], ["C", 0.6667, 0.1667, 0.4715], ["C", 0.8333, 0.5, 0.4715], ["C", 0.0, 0.8333, 0.4715], ["C", 0.0, 0.3333, 0.4715], ["Si", 0.1667, 0.6667, 0.4305], ["Si", 0.3333, 0.0, 0.4305], ["Si", 0.1667, 0.1667, 0.4305], ["Si", 0.3333, 0.5, 0.4305], ["Si", 0.5, 0.8333, 0.4305], ["Si", 0.5, 0.3333, 0.4305], ["Si", 0.6667, 0.6667, 0.4305], ["Si", 0.8333, 0.0, 0.4305], ["Si", 0.6667, 0.1667, 0.4305], ["Si", 0.8333, 0.5, 0.4305], ["Si", 0.0, 0.8333, 0.4305], ["Si", 0.0, 0.3333, 0.4305], ["C", 1.0, 0.5, 0.417], ["C", 0.1667, 0.8333, 0.417], ["C", 0.0, 0.0, 0.417], ["C", 0.1667, 0.3333, 0.417], ["C", 0.3333, 0.6667, 0.417], ["C", 0.3333, 0.1667, 0.417], ["C", 0.5, 0.5, 0.417], ["C", 0.6667, 0.8333, 0.417], ["C", 0.5, 1.0, 0.417], ["C", 0.6667, 0.3333, 0.417], ["C", 0.8333, 0.6667, 0.417], ["C", 0.8333, 0.1667, 0.417], ["Si", 1.0, 0.5, 0.3759], ["Si", 0.1667, 0.8333, 0.3759], ["Si", 0.0, 0.0, 0.3759], ["Si", 0.1667, 0.3333, 0.3759], ["Si", 0.3333, 0.6667, 0.3759], ["Si", 0.3333, 0.1667, 0.3759], ["Si", 0.5, 0.5, 0.3759], ["Si", 0.6667, 0.8333, 0.3759], ["Si", 0.5, 1.0, 0.3759], ["Si", 0.6667, 0.3333, 0.3759], ["Si", 0.8333, 0.6667, 0.3759], ["Si", 0.8333, 0.1667, 0.3759], ["C", 0.1667, 0.6667, 0.3623], ["C", 0.3333, 0.0, 0.3623], ["C", 0.1667, 0.1667, 0.3623], ["C", 0.3333, 0.5, 0.3623], ["C", 0.5, 0.8333, 0.3623], ["C", 0.5, 0.3333, 0.3623], ["C", 0.6667, 0.6667, 0.3623], ["C", 0.8333, 0.0, 0.3623], ["C", 0.6667, 0.1667, 0.3623], ["C", 0.8333, 0.5, 0.3623], ["C", 0.0, 0.8333, 0.3623], ["C", 0.0, 0.3333, 0.3623], ["H", 0.1667, 0.6667, 0.3391], ["H", 0.3333, 0.0, 0.3391], ["H", 0.1667, 0.1667, 0.3391], ["H", 0.3333, 0.5, 0.3391], ["H", 0.5, 0.8333, 0.3391], ["H", 0.5, 0.3333, 0.3391], ["H", 0.6667, 0.6667, 0.3391], ["H", 0.8333, 0.0, 0.3391], ["H", 0.6667, 0.1667, 0.3391], ["H", 0.8333, 0.5, 0.3391], ["H", 0.0, 0.8333, 0.3391], ["H", 0.0, 0.3333, 0.3391], ["Si", 0.0003, 0.5002, 0.0033], ["Si", 0.1584, 0.8255, 1.0], ["Si", 0.0015, 0.0031, 0.998], ["Si", 0.1724, 0.3365, 0.9997], ["Si", 0.3277, 0.6635, 0.0006], ["Si", 0.3344, 0.169, 0.999], ["Si", 0.5001, 0.5059, 0.9999], ["Si", 0.6627, 0.8348, 0.9984], ["Si", 0.4948, 0.9972, 0.9975], ["Si", 0.668, 0.3364, 0.9991], ["Si", 0.8313, 0.6699, 0.9993], ["Si", 0.8351, 0.1673, 0.9988], ["C", 0.1646, 0.666, 0.0154], ["C", 0.3293, 0.9977, 0.0124], ["C", 0.1671, 0.167, 0.0133], ["C", 0.3338, 0.5014, 0.0146], ["C", 0.4969, 0.8335, 0.013], ["C", 0.5013, 0.3363, 0.013], ["C", 0.6667, 0.6705, 0.0135], ["C", 0.8331, 0.0004, 0.0126], ["C", 0.6653, 0.1662, 0.0121], ["C", 0.8323, 0.5027, 0.0136], ["C", 0.9974, 0.8351, 0.0133], ["C", 0.0012, 0.3327, 0.0136], ["Si", 0.1663, 0.6666, 0.0554], ["Si", 0.3327, 0.9995, 0.0538], ["Si", 0.1666, 0.1663, 0.0541], ["Si", 0.3336, 0.5001, 0.0548], ["Si", 0.4998, 0.8337, 0.054], ["Si", 0.5001, 0.3338, 0.0541], ["Si", 0.6668, 0.6677, 0.0543], ["Si", 0.8333, 0.9998, 0.0538], ["Si", 0.666, 0.1661, 0.0537], ["Si", 0.8332, 0.5005, 0.0547], ["Si", 0.9994, 0.8341, 0.0542], ["Si", 0.0003, 0.3332, 0.0546], ["C", 0.1667, 0.5, 0.0681], ["C", 0.3333, 0.8333, 0.0681], ["C", 0.1667, 1.0, 0.0681], ["C", 0.3333, 0.3333, 0.0681], ["C", 0.5, 0.6667, 0.0681], ["C", 0.5, 0.1667, 0.0681], ["C", 0.6667, 0.5, 0.0681], ["C", 0.8333, 0.8333, 0.0681], ["C", 0.6667, 1.0, 0.0681], ["C", 0.8333, 0.3333, 0.0681], ["C", 0.0, 0.6667, 0.0681], ["C", 0.0, 0.1667, 0.0681], ["Si", 0.1667, 0.5, 0.1092], ["Si", 0.3333, 0.8333, 0.1092], ["Si", 0.1667, 1.0, 0.1092], ["Si", 0.3333, 0.3333, 0.1092], ["Si", 0.5, 0.6667, 0.1092], ["Si", 0.5, 0.1667, 0.1092], ["Si", 0.6667, 0.5, 0.1092], ["Si", 0.8333, 0.8333, 0.1092], ["Si", 0.6667, 1.0, 0.1092], ["Si", 0.8333, 0.3333, 0.1092], ["Si", 0.0, 0.6667, 0.1092], ["Si", 0.0, 0.1667, 0.1092], ["C", 0.1667, 0.6667, 0.1229], ["C", 0.3333, 0.0, 0.1229], ["C", 0.1667, 0.1667, 0.1229], ["C", 0.3333, 0.5, 0.1229], ["C", 0.5, 0.8333, 0.1229], ["C", 0.5, 0.3333, 0.1229], ["C", 0.6667, 0.6667, 0.1229], ["C", 0.8333, 0.0, 0.1229], ["C", 0.6667, 0.1667, 0.1229], ["C", 0.8333, 0.5, 0.1229], ["C", 0.0, 0.8333, 0.1229], ["C", 0.0, 0.3333, 0.1229], ["Si", 0.1667, 0.6667, 0.1638], ["Si", 0.3333, 0.0, 0.1638], ["Si", 0.1667, 0.1667, 0.1638], ["Si", 0.3333, 0.5, 0.1638], ["Si", 0.5, 0.8333, 0.1638], ["Si", 0.5, 0.3333, 0.1638], ["Si", 0.6667, 0.6667, 0.1638], ["Si", 0.8333, 0.0, 0.1638], ["Si", 0.6667, 0.1667, 0.1638], ["Si", 0.8333, 0.5, 0.1638], ["Si", 0.0, 0.8333, 0.1638], ["Si", 0.0, 0.3333, 0.1638], ["C", 1.0, 0.5, 0.1774], ["C", 0.1667, 0.8333, 0.1774], ["C", 0.0, 0.0, 0.1774], ["C", 0.1667, 0.3333, 0.1774], ["C", 0.3333, 0.6667, 0.1774], ["C", 0.3333, 0.1667, 0.1774], ["C", 0.5, 0.5, 0.1774], ["C", 0.6667, 0.8333, 0.1774], ["C", 0.5, 1.0, 0.1774], ["C", 0.6667, 0.3333, 0.1774], ["C", 0.8333, 0.6667, 0.1774], ["C", 0.8333, 0.1667, 0.1774], ["Si", 1.0, 0.5, 0.2184], ["Si", 0.1667, 0.8333, 0.2184], ["Si", 0.0, 0.0, 0.2184], ["Si", 0.1667, 0.3333, 0.2184], ["Si", 0.3333, 0.6667, 0.2184], ["Si", 0.3333, 0.1667, 0.2184], ["Si", 0.5, 0.5, 0.2184], ["Si", 0.6667, 0.8333, 0.2184], ["Si", 0.5, 1.0, 0.2184], ["Si", 0.6667, 0.3333, 0.2184], ["Si", 0.8333, 0.6667, 0.2184], ["Si", 0.8333, 0.1667, 0.2184], ["C", 0.1667, 0.6667, 0.2321], ["C", 0.3333, 0.0, 0.2321], ["C", 0.1667, 0.1667, 0.2321], ["C", 0.3333, 0.5, 0.2321], ["C", 0.5, 0.8333, 0.2321], ["C", 0.5, 0.3333, 0.2321], ["C", 0.6667, 0.6667, 0.2321], ["C", 0.8333, 0.0, 0.2321], ["C", 0.6667, 0.1667, 0.2321], ["C", 0.8333, 0.5, 0.2321], ["C", 0.0, 0.8333, 0.2321], ["C", 0.0, 0.3333, 0.2321], ["H", 0.1667, 0.6667, 0.2553], ["H", 0.3333, 0.0, 0.2553], ["H", 0.1667, 0.1667, 0.2553], ["H", 0.3333, 0.5, 0.2553], ["H", 0.5, 0.8333, 0.2553], ["H", 0.5, 0.3333, 0.2553], ["H", 0.6667, 0.6667, 0.2553], ["H", 0.8333, 0.0, 0.2553], ["H", 0.6667, 0.1667, 0.2553], ["H", 0.8333, 0.5, 0.2553], ["H", 0.0, 0.8333, 0.2553], ["H", 0.0, 0.3333, 0.2553], ["O", 0.0641, 0.2793, 0.7462], ["O", 0.4416, 0.1358, 0.6854], ["La", 0.7243, 0.6044, 0.7299], ["O", 0.8478, 0.174, 0.9635], ["La", 0.0189, 0.0244, 0.8676], ["O", 0.5765, 0.8578, 0.789], ["O", 0.3041, 0.6519, 0.9662], ["O", 0.7172, 0.4228, 0.9041], ["O", 0.9338, 0.5816, 0.7482], ["O", 0.2262, 0.992, 0.8464], ["O", 0.5582, 0.5994, 0.6952], ["O", 0.5343, 0.8859, 0.684], ["La", 0.8824, 0.3468, 0.7327], ["O", 0.4844, 0.984, 0.6295], ["O", 0.8309, 0.6698, 0.9638], ["La", 0.5679, 0.8758, 0.7343], ["O", 0.2898, 0.456, 0.8025], ["La", 0.7396, 0.6025, 0.8736], ["O", 0.6603, 0.3282, 0.6323], ["La", 0.8973, 0.5609, 0.8009], ["O", 0.6554, 0.1301, 0.7402], ["O", 0.0354, 0.0397, 0.7839], ["La", 0.4453, 0.1906, 0.8619], ["O", 0.6321, 0.8287, 0.6282], ["O", 0.1962, 0.3555, 0.6279], ["O", 0.9313, 0.5232, 0.8506], ["O", 0.8519, 0.0652, 0.6913], ["O", 0.8263, 0.168, 0.6303], ["O", 0.0199, 0.4993, 0.6304], ["La", 0.2895, 0.4368, 0.7234], ["O", 0.4594, 0.1357, 0.9078], ["O", 0.7697, 0.8469, 0.7447], ["O", 0.8749, 0.0293, 0.9033], ["Y", 0.8167, 0.8339, 0.9335], ["O", 0.201, 0.781, 0.6843], ["La", 0.7929, 0.8571, 0.799], ["O", 0.7106, 0.6006, 0.7847], ["O", 0.1908, 0.991, 0.7355], ["O", 0.4881, 0.4306, 0.8497], ["La", 0.6459, 0.1279, 0.666], ["La", 0.4447, 0.1553, 0.7352], ["O", 0.4888, 0.9964, 0.962], ["La", 0.217, 0.9825, 0.7942], ["La", 0.4824, 0.4192, 0.7965], ["O", 0.1909, 0.1496, 0.9034], ["La", 0.8742, 0.2961, 0.8657], ["O", 0.9386, 0.347, 0.9133], ["O", 0.2081, 0.2306, 0.6914], ["O", 0.2498, 0.7721, 0.9064], ["O", 0.3419, 0.1756, 0.9638], ["La", 0.6709, 0.1813, 0.9321], ["O", 0.4997, 0.5204, 0.965], ["La", 0.2393, 0.9721, 0.9311], ["O", 0.0036, 0.0066, 0.9621], ["Y", 0.2992, 0.4657, 0.8597], ["O", 0.9246, 0.7865, 0.6947], ["Y", 0.0384, 0.2162, 0.9316], ["O", 0.1731, 0.8242, 0.6299], ["O", 0.9997, 0.0048, 0.6329], ["O", 0.6342, 0.6829, 0.9055], ["O", 0.8282, 0.078, 0.8202], ["O", 0.9607, 0.7666, 0.9038], ["La", 0.1471, 0.7454, 0.8632], ["O", 0.0566, 0.4546, 0.6953], ["O", 0.3774, 0.9283, 0.7629], ["La", 0.3353, 0.6979, 0.7963], ["O", 0.6413, 0.1834, 0.8464], ["O", 0.1352, 0.7369, 0.8006], ["O", 0.3357, 0.1709, 0.6305], ["O", 0.6831, 0.3502, 0.9637], ["O", 0.8285, 0.6724, 0.6321], ["La", 0.429, 0.7085, 0.9268], ["O", 0.1337, 0.7944, 0.9654], ["La", 0.1685, 0.7556, 0.7327], ["La", 0.0005, 0.0378, 0.7292], ["O", 0.4627, 0.3866, 0.745], ["O", 0.085, 0.2785, 0.8516], ["O", 0.3028, 0.6638, 0.8467], ["O", 0.183, 0.3384, 0.9649], ["La", 0.6395, 0.1068, 0.799], ["O", 0.6551, 0.8345, 0.963], ["O", 0.3297, 0.6573, 0.7426], ["O", 0.3195, 0.4753, 0.9057], ["La", 0.5037, 0.379, 0.6647], ["O", 0.4512, 0.1892, 0.7973], ["O", 0.5015, 0.5168, 0.629], ["La", 0.759, 0.828, 0.6668], ["La", 0.0417, 0.2579, 0.7984], ["La", 0.1954, 0.0015, 0.6661], ["O", 0.8637, 0.3309, 0.7875], ["La", 0.4454, 0.3699, 0.9289], ["O", 0.8884, 0.7905, 0.8384], ["La", 0.9427, 0.5677, 0.9356], ["La", 0.0336, 0.2671, 0.6627], ["O", 0.7353, 0.4196, 0.697], ["La", 0.3538, 0.754, 0.653], ["La", 0.9425, 0.5916, 0.6672]]}, "structure_after_r2scan": {"lattice_angstrom": [[9.228, 5.328, 0.0], [-9.228, 5.328, 0.0], [0.0, 0.0, 46.105]], "sites_fractional": [["Si", 0.0015, 0.4953, 0.595], ["Si", 0.1663, 0.8333, 0.5946], ["Si", 0.0005, 0.0008, 0.5972], ["Si", 0.1701, 0.3356, 0.5938], ["Si", 0.3323, 0.6644, 0.5834], ["Si", 0.3338, 0.1692, 0.5954], ["Si", 0.5031, 0.5042, 0.5947], ["Si", 0.6634, 0.8319, 0.594], ["Si", 0.4952, 0.9994, 0.5944], ["Si", 0.6668, 0.3322, 0.5964], ["Si", 0.8327, 0.6666, 0.5965], ["Si", 0.8319, 0.165, 0.595], ["C", 0.1648, 0.6653, 0.5801], ["C", 0.3316, 0.0009, 0.5809], ["C", 0.1662, 0.1662, 0.5814], ["C", 0.3359, 0.4999, 0.5791], ["C", 0.4985, 0.8345, 0.5796], ["C", 0.5015, 0.3351, 0.5816], ["C", 0.6686, 0.6683, 0.5808], ["C", 0.8329, 0.9988, 0.5818], ["C", 0.6647, 0.1651, 0.5816], ["C", 0.8345, 0.4996, 0.5824], ["C", 0.9994, 0.8334, 0.5821], ["C", 0.9999, 0.3309, 0.5807], ["Si", 0.1651, 0.6664, 0.5386], ["Si", 0.3329, 0.001, 0.5401], ["Si", 0.1657, 0.1655, 0.5405], ["Si", 0.3339, 0.4988, 0.5383], ["Si", 0.5006, 0.8345, 0.5384], ["Si", 0.5009, 0.3337, 0.5405], ["Si", 0.6681, 0.6669, 0.5402], ["Si", 0.8342, 0.9997, 0.5406], ["Si", 0.6661, 0.1669, 0.5404], ["Si", 0.8329, 0.4994, 0.5408], ["Si", 0.9996, 0.8341, 0.5408], ["Si", 0.9989, 0.3319, 0.5401], ["C", 0.1667, 0.5, 0.5262], ["C", 0.3333, 0.8333, 0.5262], ["C", 0.1667, 1.0, 0.5262], ["C", 0.3333, 0.3333, 0.5262], ["C", 0.5, 0.6667, 0.5262], ["C", 0.5, 0.1667, 0.5262], ["C", 0.6667, 0.5, 0.5262], ["C", 0.8333, 0.8333, 0.5262], ["C", 0.6667, 1.0, 0.5262], ["C", 0.8333, 0.3333, 0.5262], ["C", 0.0, 0.6667, 0.5262], ["C", 0.0, 0.1667, 0.5262], ["Si", 0.1667, 0.5, 0.4852], ["Si", 0.3333, 0.8333, 0.4852], ["Si", 0.1667, 1.0, 0.4852], ["Si", 0.3333, 0.3333, 0.4852], ["Si", 0.5, 0.6667, 0.4852], ["Si", 0.5, 0.1667, 0.4852], ["Si", 0.6667, 0.5, 0.4852], ["Si", 0.8333, 0.8333, 0.4852], ["Si", 0.6667, 1.0, 0.4852], ["Si", 0.8333, 0.3333, 0.4852], ["Si", 0.0, 0.6667, 0.4852], ["Si", 0.0, 0.1667, 0.4852], ["C", 0.1667, 0.6667, 0.4715], ["C", 0.3333, 0.0, 0.4715], ["C", 0.1667, 0.1667, 0.4715], ["C", 0.3333, 0.5, 0.4715], ["C", 0.5, 0.8333, 0.4715], ["C", 0.5, 0.3333, 0.4715], ["C", 0.6667, 0.6667, 0.4715], ["C", 0.8333, 0.0, 0.4715], ["C", 0.6667, 0.1667, 0.4715], ["C", 0.8333, 0.5, 0.4715], ["C", 0.0, 0.8333, 0.4715], ["C", 0.0, 0.3333, 0.4715], ["Si", 0.1667, 0.6667, 0.4305], ["Si", 0.3333, 0.0, 0.4305], ["Si", 0.1667, 0.1667, 0.4305], ["Si", 0.3333, 0.5, 0.4305], ["Si", 0.5, 0.8333, 0.4305], ["Si", 0.5, 0.3333, 0.4305], ["Si", 0.6667, 0.6667, 0.4305], ["Si", 0.8333, 0.0, 0.4305], ["Si", 0.6667, 0.1667, 0.4305], ["Si", 0.8333, 0.5, 0.4305], ["Si", 0.0, 0.8333, 0.4305], ["Si", 0.0, 0.3333, 0.4305], ["C", 1.0, 0.5, 0.417], ["C", 0.1667, 0.8333, 0.417], ["C", 0.0, 0.0, 0.417], ["C", 0.1667, 0.3333, 0.417], ["C", 0.3333, 0.6667, 0.417], ["C", 0.3333, 0.1667, 0.417], ["C", 0.5, 0.5, 0.417], ["C", 0.6667, 0.8333, 0.417], ["C", 0.5, 1.0, 0.417], ["C", 0.6667, 0.3333, 0.417], ["C", 0.8333, 0.6667, 0.417], ["C", 0.8333, 0.1667, 0.417], ["Si", 1.0, 0.5, 0.3759], ["Si", 0.1667, 0.8333, 0.3759], ["Si", 0.0, 0.0, 0.3759], ["Si", 0.1667, 0.3333, 0.3759], ["Si", 0.3333, 0.6667, 0.3759], ["Si", 0.3333, 0.1667, 0.3759], ["Si", 0.5, 0.5, 0.3759], ["Si", 0.6667, 0.8333, 0.3759], ["Si", 0.5, 1.0, 0.3759], ["Si", 0.6667, 0.3333, 0.3759], ["Si", 0.8333, 0.6667, 0.3759], ["Si", 0.8333, 0.1667, 0.3759], ["C", 0.1667, 0.6667, 0.3623], ["C", 0.3333, 0.0, 0.3623], ["C", 0.1667, 0.1667, 0.3623], ["C", 0.3333, 0.5, 0.3623], ["C", 0.5, 0.8333, 0.3623], ["C", 0.5, 0.3333, 0.3623], ["C", 0.6667, 0.6667, 0.3623], ["C", 0.8333, 0.0, 0.3623], ["C", 0.6667, 0.1667, 0.3623], ["C", 0.8333, 0.5, 0.3623], ["C", 0.0, 0.8333, 0.3623], ["C", 0.0, 0.3333, 0.3623], ["H", 0.1667, 0.6667, 0.3391], ["H", 0.3333, 0.0, 0.3391], ["H", 0.1667, 0.1667, 0.3391], ["H", 0.3333, 0.5, 0.3391], ["H", 0.5, 0.8333, 0.3391], ["H", 0.5, 0.3333, 0.3391], ["H", 0.6667, 0.6667, 0.3391], ["H", 0.8333, 0.0, 0.3391], ["H", 0.6667, 0.1667, 0.3391], ["H", 0.8333, 0.5, 0.3391], ["H", 0.0, 0.8333, 0.3391], ["H", 0.0, 0.3333, 0.3391], ["Si", 0.9988, 0.4977, 0.0098], ["Si", 0.1609, 0.8306, 0.001], ["Si", 0.0002, 0.002, 0.9986], ["Si", 0.1729, 0.3357, 0.9999], ["Si", 0.3268, 0.6619, 0.0003], ["Si", 0.3333, 0.1675, 0.9991], ["Si", 0.4995, 0.5061, 0.9998], ["Si", 0.6648, 0.8333, 0.998], ["Si", 0.4954, 0.9968, 0.998], ["Si", 0.6632, 0.3328, 0.9991], ["Si", 0.8343, 0.6682, 0.9991], ["Si", 0.8326, 0.165, 0.9993], ["C", 0.1644, 0.6665, 0.0154], ["C", 0.3309, 0.9985, 0.013], ["C", 0.1667, 0.1664, 0.0133], ["C", 0.3329, 0.5011, 0.0147], ["C", 0.497, 0.8314, 0.0124], ["C", 0.4993, 0.3358, 0.013], ["C", 0.6686, 0.669, 0.0131], ["C", 0.8321, 0.9995, 0.0128], ["C", 0.6647, 0.1656, 0.0124], ["C", 0.8312, 0.4992, 0.0136], ["C", 0.9978, 0.8347, 0.0137], ["C", 0.0008, 0.3313, 0.0138], ["Si", 0.1671, 0.6674, 0.0561], ["Si", 0.333, 0.0002, 0.054], ["Si", 0.1671, 0.1663, 0.0541], ["Si", 0.334, 0.5001, 0.0547], ["Si", 0.5, 0.8329, 0.0537], ["Si", 0.4993, 0.3333, 0.054], ["Si", 0.6673, 0.6679, 0.054], ["Si", 0.8325, 0.9991, 0.0539], ["Si", 0.6654, 0.1654, 0.0537], ["Si", 0.832, 0.4999, 0.0555], ["Si", 0.9993, 0.8346, 0.0543], ["Si", 0.0003, 0.332, 0.0555], ["C", 0.1667, 0.5, 0.0681], ["C", 0.3333, 0.8333, 0.0681], ["C", 0.1667, 1.0, 0.0681], ["C", 0.3333, 0.3333, 0.0681], ["C", 0.5, 0.6667, 0.0681], ["C", 0.5, 0.1667, 0.0681], ["C", 0.6667, 0.5, 0.0681], ["C", 0.8333, 0.8333, 0.0681], ["C", 0.6667, 1.0, 0.0681], ["C", 0.8333, 0.3333, 0.0681], ["C", 0.0, 0.6667, 0.0681], ["C", 0.0, 0.1667, 0.0681], ["Si", 0.1667, 0.5, 0.1092], ["Si", 0.3333, 0.8333, 0.1092], ["Si", 0.1667, 1.0, 0.1092], ["Si", 0.3333, 0.3333, 0.1092], ["Si", 0.5, 0.6667, 0.1092], ["Si", 0.5, 0.1667, 0.1092], ["Si", 0.6667, 0.5, 0.1092], ["Si", 0.8333, 0.8333, 0.1092], ["Si", 0.6667, 1.0, 0.1092], ["Si", 0.8333, 0.3333, 0.1092], ["Si", 0.0, 0.6667, 0.1092], ["Si", 0.0, 0.1667, 0.1092], ["C", 0.1667, 0.6667, 0.1229], ["C", 0.3333, 0.0, 0.1229], ["C", 0.1667, 0.1667, 0.1229], ["C", 0.3333, 0.5, 0.1229], ["C", 0.5, 0.8333, 0.1229], ["C", 0.5, 0.3333, 0.1229], ["C", 0.6667, 0.6667, 0.1229], ["C", 0.8333, 0.0, 0.1229], ["C", 0.6667, 0.1667, 0.1229], ["C", 0.8333, 0.5, 0.1229], ["C", 0.0, 0.8333, 0.1229], ["C", 0.0, 0.3333, 0.1229], ["Si", 0.1667, 0.6667, 0.1638], ["Si", 0.3333, 0.0, 0.1638], ["Si", 0.1667, 0.1667, 0.1638], ["Si", 0.3333, 0.5, 0.1638], ["Si", 0.5, 0.8333, 0.1638], ["Si", 0.5, 0.3333, 0.1638], ["Si", 0.6667, 0.6667, 0.1638], ["Si", 0.8333, 0.0, 0.1638], ["Si", 0.6667, 0.1667, 0.1638], ["Si", 0.8333, 0.5, 0.1638], ["Si", 0.0, 0.8333, 0.1638], ["Si", 0.0, 0.3333, 0.1638], ["C", 1.0, 0.5, 0.1774], ["C", 0.1667, 0.8333, 0.1774], ["C", 0.0, 0.0, 0.1774], ["C", 0.1667, 0.3333, 0.1774], ["C", 0.3333, 0.6667, 0.1774], ["C", 0.3333, 0.1667, 0.1774], ["C", 0.5, 0.5, 0.1774], ["C", 0.6667, 0.8333, 0.1774], ["C", 0.5, 1.0, 0.1774], ["C", 0.6667, 0.3333, 0.1774], ["C", 0.8333, 0.6667, 0.1774], ["C", 0.8333, 0.1667, 0.1774], ["Si", 1.0, 0.5, 0.2184], ["Si", 0.1667, 0.8333, 0.2184], ["Si", 0.0, 0.0, 0.2184], ["Si", 0.1667, 0.3333, 0.2184], ["Si", 0.3333, 0.6667, 0.2184], ["Si", 0.3333, 0.1667, 0.2184], ["Si", 0.5, 0.5, 0.2184], ["Si", 0.6667, 0.8333, 0.2184], ["Si", 0.5, 1.0, 0.2184], ["Si", 0.6667, 0.3333, 0.2184], ["Si", 0.8333, 0.6667, 0.2184], ["Si", 0.8333, 0.1667, 0.2184], ["C", 0.1667, 0.6667, 0.2321], ["C", 0.3333, 0.0, 0.2321], ["C", 0.1667, 0.1667, 0.2321], ["C", 0.3333, 0.5, 0.2321], ["C", 0.5, 0.8333, 0.2321], ["C", 0.5, 0.3333, 0.2321], ["C", 0.6667, 0.6667, 0.2321], ["C", 0.8333, 0.0, 0.2321], ["C", 0.6667, 0.1667, 0.2321], ["C", 0.8333, 0.5, 0.2321], ["C", 0.0, 0.8333, 0.2321], ["C", 0.0, 0.3333, 0.2321], ["H", 0.1667, 0.6667, 0.2553], ["H", 0.3333, 0.0, 0.2553], ["H", 0.1667, 0.1667, 0.2553], ["H", 0.3333, 0.5, 0.2553], ["H", 0.5, 0.8333, 0.2553], ["H", 0.5, 0.3333, 0.2553], ["H", 0.6667, 0.6667, 0.2553], ["H", 0.8333, 0.0, 0.2553], ["H", 0.6667, 0.1667, 0.2553], ["H", 0.8333, 0.5, 0.2553], ["H", 0.0, 0.8333, 0.2553], ["H", 0.0, 0.3333, 0.2553], ["O", 0.0764, 0.2618, 0.7464], ["O", 0.4511, 0.1313, 0.6851], ["La", 0.736, 0.5893, 0.7302], ["O", 0.8494, 0.1762, 0.9642], ["La", 0.0405, 0.0127, 0.8673], ["O", 0.5893, 0.8432, 0.7898], ["O", 0.2929, 0.6478, 0.9659], ["O", 0.6392, 0.3576, 0.8997], ["O", 0.9505, 0.5679, 0.7478], ["O", 0.2373, 0.9756, 0.8458], ["O", 0.584, 0.5946, 0.6936], ["O", 0.5276, 0.8675, 0.6843], ["La", 0.8959, 0.3298, 0.7315], ["O", 0.4815, 0.9781, 0.6297], ["O", 0.8455, 0.6627, 0.9641], ["La", 0.5829, 0.864, 0.7341], ["O", 0.2989, 0.4419, 0.8041], ["La", 0.7454, 0.5822, 0.8741], ["O", 0.6657, 0.3263, 0.632], ["La", 0.9068, 0.5378, 0.8009], ["O", 0.6636, 0.1192, 0.741], ["O", 0.0426, 0.0193, 0.7843], ["La", 0.4616, 0.1797, 0.8647], ["O", 0.6335, 0.8277, 0.6285], ["O", 0.1967, 0.3606, 0.628], ["O", 0.9392, 0.5078, 0.852], ["O", 0.8458, 0.0564, 0.6929], ["O", 0.8302, 0.1664, 0.6304], ["O", 0.0237, 0.4994, 0.6299], ["La", 0.2915, 0.4226, 0.7218], ["O", 0.4753, 0.0449, 0.9019], ["O", 0.7784, 0.8288, 0.745], ["O", 0.9, 0.0172, 0.9039], ["Y", 0.8293, 0.8185, 0.934], ["O", 0.208, 0.7653, 0.683], ["La", 0.8024, 0.8414, 0.8], ["O", 0.7246, 0.5841, 0.7853], ["O", 0.2012, 0.9714, 0.7355], ["O", 0.5018, 0.4264, 0.8486], ["La", 0.6492, 0.1146, 0.6661], ["La", 0.4528, 0.1438, 0.7352], ["O", 0.4893, 0.997, 0.9626], ["La", 0.2259, 0.9623, 0.794], ["La", 0.492, 0.4044, 0.7959], ["O", 0.2428, 0.1444, 0.9007], ["La", 0.8816, 0.2713, 0.864], ["O", 0.9319, 0.3321, 0.9127], ["O", 0.201, 0.203, 0.6918], ["O", 0.2212, 0.722, 0.9106], ["O", 0.3399, 0.1696, 0.9637], ["La", 0.6752, 0.186, 0.9319], ["O", 0.4957, 0.5256, 0.9651], ["La", 0.2738, 0.9724, 0.9309], ["O", 0.9996, 0.0046, 0.9629], ["Y", 0.3129, 0.4553, 0.8593], ["O", 0.9383, 0.7876, 0.6934], ["Y", 0.0288, 0.2035, 0.9336], ["O", 0.1707, 0.8178, 0.6295], ["O", 0.0023, 0.0043, 0.6331], ["O", 0.6434, 0.6628, 0.9072], ["O", 0.8404, 0.0662, 0.8211], ["O", 0.9683, 0.7472, 0.9047], ["La", 0.1564, 0.7294, 0.8623], ["O", 0.0896, 0.4422, 0.6969], ["O", 0.3863, 0.9069, 0.7645], ["La", 0.348, 0.6844, 0.7965], ["O", 0.6611, 0.1956, 0.842], ["O", 0.1441, 0.7165, 0.8037], ["O", 0.3373, 0.1705, 0.6307], ["O", 0.6694, 0.3444, 0.9639], ["O", 0.8286, 0.667, 0.6322], ["La", 0.4408, 0.6998, 0.9282], ["O", 0.1449, 0.8043, 0.9663], ["La", 0.185, 0.7378, 0.7315], ["La", 0.0099, 0.0189, 0.7289], ["O", 0.4786, 0.3784, 0.7435], ["O", 0.0991, 0.2635, 0.8522], ["O", 0.3185, 0.6561, 0.8478], ["O", 0.1774, 0.338, 0.9651], ["La", 0.6502, 0.0946, 0.7976], ["O", 0.6637, 0.8322, 0.9625], ["O", 0.347, 0.6422, 0.7431], ["O", 0.3269, 0.4733, 0.9059], ["La", 0.5176, 0.3738, 0.6633], ["O", 0.4562, 0.1748, 0.7934], ["O", 0.5002, 0.5157, 0.6295], ["La", 0.7604, 0.8145, 0.6664], ["La", 0.0543, 0.2402, 0.7981], ["La", 0.2056, 0.9932, 0.6659], ["O", 0.8802, 0.3155, 0.7864], ["La", 0.4515, 0.3705, 0.9294], ["O", 0.8955, 0.7792, 0.8404], ["La", 0.0162, 0.5939, 0.9366], ["La", 0.0369, 0.2452, 0.6622], ["O", 0.7561, 0.4072, 0.6963], ["La", 0.3588, 0.741, 0.6517], ["La", 0.9503, 0.5895, 0.6659]]}, "definitions": "The barrier for holes is the channel's valence edge less the insulator's, and that for electrons is the insulator's conduction edge less the channel's. By our own rule, the glass's valence edge passes over one filled level for every 20 anions, which in oxides usually puts it 0.2 to 0.7 eV under the highest, and with nitrogen can put it further. Its conduction edge passes over up to as many empty levels that are spread over fewer than ten atoms.", "notes_on_the_results": {"caveats": ["Half or more of this design's stacks partly crystallised, so its mean barriers aren't those of a wholly amorphous insulator."]}, "run_times": ["r²SCAN and HSE06 on the channel's crystal (8 atoms): 8 s on 16 vCPUs (Intel Xeon).", "melt, quench and vibrations of the glass with PET-MAD, 6 runs (95 atoms): 1,788 to 1,852 s each on 4 vCPUs (AMD EPYC).", "r²SCAN relaxation of the glass in the DFT code, 6 runs (95 atoms): 297 to 774 s each on 16 vCPUs (AMD EPYC, Intel Xeon).", "levels of the glass in the DFT code, once with HSE06 and twice with dielectric-dependent PBE0, 6 runs (95 atoms): 332 to 578 s each on 16 vCPUs (AMD EPYC, Intel Xeon).", "melt and quench of the insulator on the channel with PET-MAD, 10 runs (265 atoms): 1,187 to 1,265 s each on 16 vCPUs (AMD EPYC).", "r²SCAN relaxation of the stack in the DFT code, 10 runs (361 atoms): 265 to 736 s each on 16 vCPUs (AMD EPYC, Intel Xeon)."]}